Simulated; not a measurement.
{"formula": "Rh2FeSi", "space_group": "Cmcm", "property": "plasma frequency and Fermi velocity", "method": {"name": "r²SCAN", "program": "The DFT code and BoltzTraP2 26.3.1", "known_error": "In our tests on 28 metals, its plasma frequencies missed the measured ones by 13% in the median and were mostly too high, most of all in the magnets Fe and FeSn, at 1.7 and 2.6 times the measured."}, "notes": ["BoltzTraP2 interpolated the bands from 339 irreducible k-points. The sums over the Fermi surface are at 300 K, without spin–orbit coupling. The plasma frequency is Drude's, unscreened. All electrons are taken to have one mean free path λ, which isn't calculated. Correlations that make electrons heavier are left out.", "These are the figures of the magnetic order that is given, and can change much with that order.", "The remaining notes are on the crystal's structure and ground state.", "r²SCAN puts the magnetic metals Cr, Fe and Co too low in energy beside many of their compounds, so one that has been made can seem unstable, most of all where that element is among its competing phases.", "r²SCAN can give a metal moments that are too large, or that the real one lacks, and can choose the wrong order."], "caution": "The crystal's structure or ground state is in some doubt; see the notes after the results.", "structure": {"cell": {"a": 2.852, "b": 10.611, "c": 6.994}, "sites": [["Rh", "8f", 0, 0.13, 0.0372], ["Fe", "4c", 0, 0.474, 0.25], ["Si", "4c", 0, 0.7494, 0.25]], "relaxed_in": "r²SCAN", "starting_structure": "a calculated one from the Alexandria database"}, "values": {"plasma_frequency_eV": 4.42, "rms_fermi_velocity_1e5_m_per_s": 4.71, "resistivity_times_mean_free_path_1e-16_ohm_m2": 14.2, "lowest_plasma_frequency_eV": 3.35, "highest_plasma_frequency_eV": 5.34, "resistivity_times_mean_free_path_along_best_axis_1e-16_ohm_m2": 7.98, "resistivity_times_mean_free_path_along_worst_axis_1e-16_ohm_m2": 26.7, "spin_polarisation_of_current_percent": 57}, "ground_state": {"method": "r²SCAN", "program": "dft", "energy_above_hull_meV_per_atom": 76, "magnetic_order": "ferromagnetic", "kind_of_order_is_decided_in_this_method": false}, "notes_on_the_results": {"notes": ["The plasma frequency is 5.34 eV along a, 4.35 along c and 3.35 along b, with a root mean square of 4.42.", "The resistivity times λ is 7.98 × 10⁻¹⁶ Ω m² along a, 20.3 along c and 26.7 along b, with a harmonic mean of 14.2.", "The mean plasma frequency is 3.92 eV for the majority spin and 2.06 eV for the minority spin, which add in squares. In these sums the two spins have 0.15 and 0.30 states per eV and atom, with root-mean-square velocities of 7.16 and 2.69 × 10⁵ m/s. With one relaxation time, the current's spin polarisation is 57%, in favour of the majority spin.", "The remaining notes are on the crystal's structure and ground state.", "Another structure of this formula, one built by analogy with a form of Rh₂FeSn, in space group I4/mmm, lies 26 meV per atom below the crystal.", "The magnetic order is undecided, since the lowest states are too close to rank with confidence."]}, "run_times": {"this_property": ["r²SCAN single point with band energies, 3 runs (8 atoms, 864 k-points, spin-polarised): from 20 s (bands at 144 k-points) to 31 s (bands at 320 k-points) on 16 vCPUs (Intel Xeon), summing to 77 s.", "BoltzTraP2, band interpolation and Boltzmann transport, 2 runs (8 atoms, 13 bands): 12 s (144 irreducible k-points) and 12 s (339 irreducible k-points) on 4 vCPUs (AMD EPYC).", "Together these used 22 vCPU-minutes."]}}